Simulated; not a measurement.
{"formula": "Tl5Np2Cl12", "space_group": "P1", "property": "Mössbauer parameters", "of": {"nucleus": "237Np"}, "method": {"name": "r²SCAN", "program": "dft", "known_error": "In our tests its isomer shifts missed 6 measured ones by 6 mm/s on average, of a range of 92."}, "notes": ["The parameters are for atoms at rest. They are calculated with harder PAW data than usual. Velocities are for the γ ray of 59.54 keV. They are calculated without the U, on the structure and in the magnetic order that r²SCAN+U gave. The coupling is eQVzz, for the ground level's tabulated quadrupole moment Q of +3886 mb (Stone, IAEA, INDC(NDS)-0833, 2021). A site's number counts its element's sites in the structure's order.", "The isomer shift is against NpAl₂, from the density at the nucleus by a straight line that is fitted to the measured shifts of 6 sites. So few sites, of which only one is in a metal, make the known error itself unsure. The one of Np(VI) was missed by 16 mm/s when it was left out of the fit. We haven't compared this nucleus's calculated couplings with measured ones.", "Spin–orbit coupling is left out, which can move the gradients at and beside Tl and Np. In our tests it moved some heavy elements' by next to nothing, and Bi's in Bi₂Se₃ by over half.", "The gradients are those of the magnetic state, whose order, uneven filling of the orbitals or slight distortion can give a site a gradient or an asymmetry that the structure's symmetry forbids.", "The remaining notes are on the crystal's structure and ground state.", "The ground state's moments on neptunium are the spins alone, without the orbital moments that spin–orbit coupling brings. The real moments on neptunium, and their order, may be quite different, or they may vanish.", "With spin–orbit coupling a gap in r²SCAN+U is usually too narrow, so it needn't be nearer the real one than the gap without.", "r²SCAN+U can choose the wrong magnetic order, or give one to a crystal that really has none.", "With a U, an order of the f orbitals can distort a crystal far more than it really does."], "caution": "The crystal's structure or ground state is in some doubt; see the notes after the results.", "structure": {"cell": {"a": 8.327, "b": 9.685, "c": 10.02, "alpha": 109.92, "beta": 90.08, "gamma": 115.13}, "sites": [["Tl", "1a", 0, 0, 0], ["Tl", "1a", 0.0412, 0.0983, 0.6147], ["Tl", "1a", 0.3243, 0.6494, 0.7371], ["Tl", "1a", 0.5897, 0.1988, 0.8516], ["Tl", "1a", 0.6497, 0.2908, 0.4645], ["Np", "1a", 0.0698, 0.6445, 0.2333], ["Np", "1a", 0.5726, 0.6461, 0.2378], ["Cl", "1a", 0.2034, 0.9258, 0.7718], ["Cl", "1a", 0.2235, 0.954, 0.2998], ["Cl", "1a", 0.2947, 0.6094, 0.0495], ["Cl", "1a", 0.3235, 0.6742, 0.4198], ["Cl", "1a", 0.4143, 0.3219, 0.1634], ["Cl", "1a", 0.4415, 0.366, 0.6933], ["Cl", "1a", 0.7212, 0.9289, 0.7675], ["Cl", "1a", 0.7476, 0.9694, 0.3062], ["Cl", "1a", 0.819, 0.6226, 0.0488], ["Cl", "1a", 0.848, 0.6719, 0.4227], ["Cl", "1a", 0.9086, 0.3346, 0.1652], ["Cl", "1a", 0.927, 0.373, 0.697]], "relaxed_in": "r²SCAN+U (U = 1 eV on Np)", "starting_structure": "a calculated one from the Alexandria database"}, "values": {"sites": {"Np1": {"isomer_shift_mm_per_s": 0, "quadrupole_coupling_mm_per_s": null}, "Np2": {"isomer_shift_mm_per_s": 27, "quadrupole_coupling_mm_per_s": null}}, "mean_isomer_shift_mm_per_s": 13}, "ground_state": {"method": "r²SCAN+U", "program": "dft", "energy_above_hull_meV_per_atom": 113, "magnetic_order": "ferromagnetic", "kind_of_order_is_decided_in_this_method": false}, "notes_on_the_results": {"notes": ["At Np1 the calculation gives a quadrupole coupling eQVzz of −38.10 mm/s, from Vzz = −19.5 towards a neighbouring Cl and η = 0.97, with Vzz in 10²¹ V/m².", "At Np2 the calculation gives a quadrupole coupling eQVzz of −76.37 mm/s, from Vzz = −39.0 towards a neighbouring Cl and η = 0.84, with Vzz in 10²¹ V/m².", "No quadrupole coupling is given as a value, since the f shell may be partly filled, and this calculation can't be relied on for which of its orbitals are filled.", "No hyperfine field is given, since at Np it usually comes mostly from the 5f electrons' orbital moment, which needs spin–orbit coupling.", "The remaining notes are on the crystal's structure and ground state.", "The crystal's structure is within 0.1 Å of space group C2.", "The crystal's relaxation began in space group C2/m with 19 atoms in the primitive cell, and didn't keep that symmetry.", "The magnetic order is undecided, since the lowest states are too close to rank with confidence.", "The electrons with a U may settle in several states, and this is the lowest that a search found in this cell."]}, "run_times": {"this_property": ["r²SCAN single point, 2 runs (19 atoms, spin-polarised): 3.0 min (18 k-points) and 7.8 min (64 k-points) on 16 vCPUs (Intel Xeon).", "r²SCAN single point with electric field gradients (19 atoms, 64 k-points, spin-polarised, 800 eV cutoff): 22 min on 16 vCPUs (Intel Xeon).", "Together these used 8.8 vCPU-hours."]}}